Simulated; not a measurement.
{"reaction": "[MoO₂F₄]²⁻ + e⁻ ⇌ [MoO₂F₄]³⁻", "what": "Reduction of Mo(VI) with 4 × fluoride, at a net charge of −2, to Mo(V), with no proton", "ligand": {"name": "fluoride", "as_a_neutral_molecule": "HF", "SMILES_without_its_movable_protons,_and_with_its_donors_numbered": "[F-:1]"}, "about": "An equilibrium in water at 25 °C and infinite dilution, of the sort that decides what wet etches, cleans and polishes dissolve and keep in solution. A complex here has one central atom, and is given in its lowest form found, with whatever number of bound waters that has. Ions and ligands are crossed to fill series, so many of these species would really precipitate, polymerise or react further, or form too slowly to be seen, and none of that is considered.", "series": ["Reduction of M(VI) with 4 × fluoride, at a net charge of −2, to M(V), with no proton", "Reduction of Mo(VI) with 4 × L, at a net charge of −2, to Mo(V), with no proton", "Reduction of Mo(VI) with n × fluoride, at a net charge of −2, to Mo(V), with no proton", "Reduction of Mo(VI) with 4 × fluoride, at a net charge of q, to Mo(V), with no proton"], "method": {"solvent": "There are two models of the water, both inside a continuum. The fuller one gives each solute 12 explicit outer waters, beyond any that are bound to its centre. The other has no outer waters. The continuum has no hydrogen bonds, and hydrates small or highly charged ions too weakly, so without outer waters a reaction that neutralises charge is often too favourable by many powers of ten.", "structures": "The learned potential OrbMol-v2, with a cheap continuum and corrections from DFT, searched the number of bound waters, the donors, the protons' places, the shape and the conformation. The lowest forms were then relaxed in B3LYP-D4 by PySCF, in C-PCM water with SMD's radii, with def2-SVP on H to F, def2-TZVP on heavier atoms (less the main groups' f functions), and diffuse functions on N, chalcogens and halogens. They were ranked by their free energy in ωB97M-V, the main method, less 8 kJ/mol for each bound water, which is our estimate of its gain from outer waters. The lowest was given outer waters, as were any close second and any likely form with one or two more bound waters, which may last only among outer ones. The lowest of those was then taken, by that method and the potential's vibrations, or by DFT's own where those were in doubt. It's used in every method. The model with no outer waters uses the form from which that cluster was begun, which needn't be its own lowest. Except under its clusters, a species is described below as it is with no outer waters.", "outer_waters": "The learned potential searched about 250 arrangements of the outer waters on that form, and B3LYP-D4 relaxed the whole of the likeliest cluster in which the solute keeps its protons and ligands. Its vibrations are from one-sided differences of DFT's forces, less the potential's estimate of their anharmonic error. A solute X has the chemical potential of X(H₂O)₁₂, less that of (H₂O)₁₂ at a twelfth of the liquid's concentration. One minimum so stands for the liquid's many arrangements. Bound waters may come off as it relaxes, which leaves more than 12 outer ones, and those further ones are subtracted at water's own chemical potential. The solute's conformation isn't searched again among the waters, so it may keep an inner hydrogen bond that they would really open. A free ligand, or an ion with only water's ligands, usually has the mean of two or three independent searches. Any CCSD(T) value with outer waters is ωB97M-V's, plus what CCSD(T) changes in the reaction without them, in which each proton is for this counted as H₃O⁺ less H₂O. There is none if a species has another form among the waters.", "free_energies": "All methods share the terms for nuclear motion: a rigid rotor with B3LYP-D4's unscaled harmonic vibrations, from differences of its forces, with Grimme's free-rotor entropy for modes under about 100 cm⁻¹. Small imaginary wavenumbers, which waters' nearly free turns often give, count as real. The terms include the spin's multiplicity and the symmetry number, which for a complex and its clusters is that of its donors on the nearest ideal polyhedron, halved if it's chiral and its ligand isn't. A linear complex has the whole molecule's, if that is larger. Other forms, conformers and orbital degeneracy aren't counted. Solutes are at 1 mol/L, and water is the pure liquid.", "stand_ins": "So it searched again, with a closed-shell element standing in for the centre, for the forms and outer waters of [MoO₂F₄]²⁻, and for the forms and outer waters of [MoO₂F₄]³⁻. DFT relaxed both results with the real element, and the second was taken if it was clearly lower or a new form.", "energies": "Final energies are single points by PySCF, in the def2-TZVPD basis with density fitting, in SMD's continuum of water at 25 °C, with SMD18's radii for Br and I and at least 2 Å for each metal. Elements past Kr have def2's scalar-relativistic core potentials, and there is no other relativity, no spin–orbit coupling and no counterpoise correction. The second continuum is C-PCM, with 1.2 times the van der Waals radii (1.32 Å for H, and at least 2.4 Å for metals) and no surface tensions. The values in a vacuum are on the same structures. There most ions with two or more negative charges don't bind their last electrons, which only the basis holds in. Open shells are unrestricted. Several fillings of the centre's open shell were tried where its levels lie close.", "water": "With outer waters, a water molecule's chemical potential is the step from (H₂O)₁₂ to (H₂O)₁₃, by the means of about 16 searches of each. Without them, it's that of one molecule in the continuum, at 55.34 mol/L.", "protons": "With outer waters, the proton's chemical potential is calculated, as the step from (H₂O)₁₂ to H⁺(H₂O)₁₂. Without them it isn't calculated: its hydration free energy is −1112.5 kJ/mol, which Tissandier and colleagues derived from measurements (as given by Kelly, Cramer and Truhlar, J. Phys. Chem. B 111, 408).", "electrons": "The electron is at the standard hydrogen electrode, with H₂ gas at 1 bar calculated in the same method.", "properties": "Charges, spins and Wiberg's bond orders are of ωB97M-V's orbitals in SMD, in intrinsic atomic orbitals that are built on the free atoms' Hartree–Fock orbitals. The frontier levels are that calculation's too, where the lowest empty one is often a diffuse state, and the dipole is about the centre of mass.", "tests": "Of 464 species that were searched again with twice the starts, 13 came out over 14 kJ/mol lower with outer waters, which is 2.5 powers of ten in a constant, and 13 as much higher. The largest fall was 25 kJ/mol. Of 925 searches of outer waters on ions that had several, 1 ended over 25 kJ/mol above their middle one, or the lower of two. Such a stray is left out, but wouldn't be noticed in a complex with a ligand, which nearly always has only one. In 189 reactions with no outer waters, ωB97M-V/def2-QZVPPD was 2.9 kJ/mol from the main method on average (4.2% of their free energies' mean size). In 189 reactions with no outer waters, ωB97M-V by Psi4 was 0.9 kJ/mol from the main method on average (1.3% of their free energies' mean size).", "runs": "The runs below include those on rival forms, whose warnings needn't apply to the forms that are used."}, "results": [{"model": "with 12 outer waters", "equation": "[MoO₂F₄]²⁻ + e⁻ ⇌ [MoO₂F₄]³⁻", "known_error": "Against 76 potentials that were measured, or follow from measured constants, ωB97M-V's values with 12 outer waters were 0.20 V off on average (34% of their mean size), with a mean error of +0.12. The other methods' average misses were: PBE0-D3(BJ) 0.19, r²SCAN-D4 0.31, CCSD(T) 0.08 (on 12). Between like-charged cases that differ only in the ion or the ligand, the 104 changes were off by 35% of their measured mean size, and 96% of the 83 of 0.2 V or more had the right sign. Within one oxidation state, the 46 changes were off by 14% of their measured mean size, and 100% of the 35 of 0.2 V or more had the right sign. The check of ωB97M-V, whose marks were 0.3 V, 50% and 85%, was passed. Too few have this case's charges or this ion or this ligand to give an error for those.", "scatter": "Independent searches of one solute's outer waters scatter by about 6 kJ/mol, which here is a standard deviation of about 0.08 in the value.", "standard potential against the hydrogen electrode, in V": {"ωB97M-V": -0.41, "PBE0-D3(BJ)": -0.42, "r²SCAN-D4": -0.71}, "agreement": "The 3 methods agree in sign, and span 0.30, or 73% of ωB97M-V's value. They share the structures and the model of the water, whose errors aren't in that spread."}, {"model": "with no outer waters", "equation": "[MoO₂F₄]²⁻ + e⁻ ⇌ [MoO₂F₄]³⁻", "known_error": "Against 76 potentials that were measured, or follow from measured constants, ωB97M-V's values with no outer waters were 0.47 V off on average (83% of their mean size), with a mean error of +0.43. The other methods' average misses were: PBE0-D3(BJ) 0.36, r²SCAN-D4 0.27, LC-ωPBE-D3(BJ) 0.44, CCSD(T) 0.29 (on 12). Between like-charged cases that differ only in the ion or the ligand, the 104 changes were off by 29% of their measured mean size, and 99% of the 83 of 0.2 V or more had the right sign. Within one oxidation state, the 46 changes were off by 18% of their measured mean size, and 100% of the 35 of 0.2 V or more had the right sign. The check of ωB97M-V, whose marks were 0.3 V, 50% and 85%, was missed. Too few have this case's charges or this ion or this ligand to give an error for those.", "standard potential against the hydrogen electrode, in V": {"ωB97M-V": -0.97, "PBE0-D3(BJ)": -1.28, "r²SCAN-D4": -1.58, "LC-ωPBE-D3(BJ)": -1.09}, "agreement": "The 4 methods agree in sign, and span 0.61, or 63% of ωB97M-V's value. They share the structures and the model of the water, whose errors aren't in that spread.", "in_another_continuum": {"ωB97M-V in C-PCM": -1.3}}], "free_energy's_parts_kJ_per_mol, with H₂ as the reductant": {"ωB97M-V energy in a vacuum": 2291.4, "ωB97M-V SMD solvation": -1061.2, "the protons' cited hydration": -1112.5, "B3LYP-D4 nuclear motion, with spin and symmetry": -23.9, "total with no outer waters": 93.8, "ωB97M-V change to the model with outer waters": -54.2, "total with 12 outer waters": 39.6}, "species": [{"species": "[MoO₂F₄]²⁻", "spin": "singlet", "coordination_number": 6, "shape": "octahedral", "opposite_each_other": ["F and F", "F and O", "F and O"], "bonds_to_the_centre": [{"donor": "F", "B3LYP-D4_lengths_Å": [1.948, 1.949, 2.056, 2.056], "ωB97M-V_bond_orders": [0.53, 0.53, 0.37, 0.37]}, {"donor": "O", "B3LYP-D4_lengths_Å": [1.72, 1.72], "ωB97M-V_bond_orders": [1.68, 1.68]}], "ωB97M-V_charges_e": {"Mo": 2.02, "F, on average": -0.66, "O, on average": -0.68}, "ωB97M-V_levels_eV": {"highest filled": -10.392, "lowest empty": 0.197}, "ωB97M-V_dipole_D": 2.56, "ωB97M-V_SMD_solvation_energy_kJ_per_mol": -856.8, "B3LYP-D4_zero_point_energy_kJ_per_mol": 34.8, "symmetry_number": 2, "searched": {"relaxations by the learned potential": 704, "constitutions ranked by DFT": 14, "forms that DFT began to relax": 14}, "B3LYP-D4_harmonic_wavenumbers_cm⁻¹": "112 164 189 234 258 280 286 287 372 378 412 510 522 870 944", "B3LYP-D4_atoms_Å": "Mo 0.000 0.000 0.000; F -0.588 1.061 1.525; F 1.875 0.316 0.782; F 0.931 -1.266 -1.153; F 0.125 -1.509 1.390; O 0.220 1.350 -1.043; O -1.576 -0.537 -0.429", "its_clusters_with_outer_waters": [{"hydrogen_bonds_given_to_the_outer_waters": 0, "hydrogen_bonds_taken_from_them": 7, "ωB97M-V_charge_on_them_e": -0.37, "B3LYP-D4_bonds_to_the_centre_Å": {"F": [1.941, 1.942, 2.105, 2.109], "O": [1.702, 1.71]}, "ωB97M-V_chemical_potential_less_that_with_no_outer_waters_kJ_per_mol": -15.5}], "the_first_cluster's_B3LYP-D4_atoms_Å": "Mo 0.000 0.000 0.000; F -0.801 0.484 1.701; F 1.704 -0.201 1.221; F 1.125 -0.929 -1.280; F -0.241 -1.959 0.742; O 0.502 1.577 -0.430; O -1.469 -0.167 -0.844; O 1.612 1.075 5.349; H 0.836 0.540 5.071; H 2.324 0.404 5.464; O -1.982 -2.506 2.731; H -1.382 -2.369 1.964; H -1.546 -1.990 3.439; O -4.093 -0.891 1.951; H -4.896 -1.269 2.339; H -3.365 -1.487 2.254; O 2.302 1.936 2.797; H 2.089 1.171 2.220; H 2.063 1.644 3.710; O -1.909 3.700 1.897; H -0.946 3.850 2.074; H -2.346 4.515 2.186; O 2.001 -1.871 3.270; H 1.889 -2.751 2.854; H 1.963 -1.249 2.504; O 3.029 -2.938 -0.711; H 2.569 -3.392 0.026; H 2.420 -2.213 -0.944; O 0.774 4.088 2.209; H 1.322 3.286 2.428; H 0.996 4.738 2.892; O -0.322 -0.668 4.202; H -0.510 -0.146 3.398; H 0.467 -1.201 3.945; O 1.437 -3.885 1.430; H 0.740 -3.243 1.150; H 1.001 -4.749 1.480; O -1.706 3.416 -0.877; H -1.854 3.550 0.087; H -0.941 2.813 -0.900; O 3.548 -0.944 5.321; H 3.060 -1.387 4.584; H 3.501 -1.564 6.064"}, {"species": "[MoO₂F₄]³⁻", "spin": "doublet", "spins_tried": ["doublet"], "ωB97M-V_⟨S²⟩": 0.752, "coordination_number": 6, "shape": "distorted octahedral", "opposite_each_other": ["F and F", "F and O", "F and O"], "bonds_to_the_centre": [{"donor": "F", "B3LYP-D4_lengths_Å": [2.038, 2.039, 2.129, 2.131], "ωB97M-V_bond_orders": [0.42, 0.42, 0.32, 0.31]}, {"donor": "O", "B3LYP-D4_lengths_Å": [1.773, 1.774], "ωB97M-V_bond_orders": [1.46, 1.46]}], "ωB97M-V_charges_e": {"Mo": 1.81, "F, on average": -0.74, "O, on average": -0.92}, "ωB97M-V_spin_on_the_centre": 0.84, "ωB97M-V_levels_eV": {"highest filled": -6.597, "lowest empty": 1.148}, "ωB97M-V_dipole_D": 0.53, "ωB97M-V_SMD_solvation_energy_kJ_per_mol": -1918.1, "B3LYP-D4_zero_point_energy_kJ_per_mol": 30.3, "symmetry_number": 2, "searched": {"relaxations by the learned potential": 352, "constitutions ranked by DFT": 5, "forms that DFT began to relax": 13}, "B3LYP-D4_harmonic_wavenumbers_cm⁻¹": "132 148 191 197 242 261 277 293 313 330 368 417 432 608 851", "B3LYP-D4_atoms_Å": "Mo 0.000 0.000 0.000; F -0.028 -1.670 1.324; F -1.538 0.780 1.087; F 1.626 -0.843 -0.893; F 1.296 0.586 1.584; O 0.345 1.575 -0.740; O -1.114 -0.923 -1.025", "its_clusters_with_outer_waters": [{"hydrogen_bonds_given_to_the_outer_waters": 0, "hydrogen_bonds_taken_from_them": 11, "ωB97M-V_charge_on_them_e": -0.74, "B3LYP-D4_bonds_to_the_centre_Å": {"F": [2.008, 2.05, 2.098, 2.147], "O": [1.746, 1.798]}, "ωB97M-V_chemical_potential_less_that_with_no_outer_waters_kJ_per_mol": -76.8}], "the_first_cluster's_B3LYP-D4_atoms_Å": "Mo 0.000 0.000 0.000; F -0.191 -1.440 1.581; F -0.917 1.301 1.291; F 0.947 -1.426 -1.049; F 1.740 0.269 1.141; O 0.540 1.298 -1.036; O -1.595 -0.607 -0.564; O -2.358 -1.570 3.152; H -2.679 -0.639 3.156; H -1.525 -1.527 2.624; O -4.954 0.556 0.727; H -4.476 0.958 -0.036; H -4.633 -0.377 0.715; O 3.444 -1.598 1.910; H 2.825 -2.326 2.138; H 2.834 -0.858 1.664; O 1.705 3.666 -0.083; H 1.403 2.810 -0.458; H 0.907 3.983 0.380; O -1.405 3.244 -1.693; H -1.381 3.682 -0.816; H -0.702 2.563 -1.605; O 3.520 -2.276 -0.826; H 3.649 -2.085 0.130; H 2.597 -1.979 -0.979; O -0.938 3.953 0.990; H -1.470 4.393 1.668; H -0.972 2.990 1.199; O -3.648 -1.916 0.659; H -2.897 -1.482 0.180; H -3.319 -1.946 1.584; O -1.927 -2.363 -2.602; H -1.789 -1.724 -1.856; H -2.887 -2.485 -2.638; O -3.156 1.109 2.796; H -3.853 0.981 2.110; H -2.336 1.230 2.270; O -3.375 1.254 -1.463; H -2.744 0.547 -1.178; H -2.795 2.044 -1.550; O 1.355 -3.437 2.310; H 0.742 -2.720 2.004; H 1.364 -4.082 1.587"}], "run_times": ["a search by a learned potential (OrbMol-v2, with a cheap continuum), with single points by B3LYP-D4 in C-PCM water in PySCF, 2 runs (3 to 10 atoms): 18 to 63 s each on 8 vCPUs (AMD EPYC).", "relaxation of the likeliest forms by B3LYP-D4 in C-PCM water, in PySCF, 3 runs (3 to 7 atoms): 17 to 169 s each on 4 vCPUs (AMD EPYC, Intel Xeon).", "a search by a learned potential (OrbMol-v2, with a cheap continuum), with single points and forces by B3LYP-D4 in C-PCM water in PySCF, 2 runs (10 to 13 atoms): 134 to 160 s each on 8 vCPUs (AMD EPYC).", "relaxation of the likeliest forms by B3LYP-D4 in C-PCM water, in PySCF, 3 runs (10 atoms): 55 to 316 s each on 8 vCPUs (Intel Xeon).", "a search by a learned potential (OrbMol-v2, with a cheap continuum and a closed-shell stand-in for the centre), with single points by B3LYP-D4 in C-PCM water in PySCF (10 atoms): 47 s on 8 vCPUs (Intel Xeon).", "a search by a learned potential (OrbMol-v2, with a cheap continuum and a closed-shell stand-in for the centre), with single points and forces by B3LYP-D4 in C-PCM water in PySCF, 2 runs (10 atoms): 92 to 98 s each on 8 vCPUs (AMD EPYC).", "vibrations by B3LYP-D4 in C-PCM water, in PySCF, 4 runs (2 to 7 atoms): 5 to 157 s each on 4 vCPUs (AMD EPYC, Intel Xeon).", "def2-TZVPD single points in PySCF, in four functionals in SMD water, and in ωB97M-V also in C-PCM and a vacuum, 6 runs (2 to 7 atoms): 5 to 269 s each on 4 vCPUs (AMD EPYC, Intel Xeon).", "a search for forms with more bound waters by a learned potential (OrbMol-v2, with a cheap continuum), with single points by B3LYP-D4 in C-PCM water in PySCF (10 atoms): 28 s on 8 vCPUs (Intel Xeon).", "a search of outer waters by a learned potential (OrbMol-v2, with a cheap continuum), 2 runs (43 atoms): 441 to 769 s each on 32 vCPUs (AMD EPYC, Intel Xeon).", "relaxation with outer waters by B3LYP-D4 in C-PCM water, in PySCF, 4 runs (43 atoms): 606 to 2,876 s each on 16 vCPUs (AMD EPYC).", "a search of outer waters by a learned potential (OrbMol-v2, with a cheap continuum), with a closed-shell stand-in for the centre, 2 runs (43 atoms): 1,023 to 1,026 s each on 32 vCPUs (AMD EPYC).", "vibrations with outer waters by B3LYP-D4 in C-PCM water, in PySCF, 3 runs (43 atoms): 1,324 to 2,402 s each on 32 vCPUs (AMD EPYC).", "def2-TZVPD single points in PySCF, in three functionals in SMD water, 2 runs (43 atoms): 706 to 1,628 s each on 16 vCPUs (AMD EPYC, Intel Xeon).", "relaxation by B3LYP-D4 in C-PCM water, in PySCF (2 atoms): 17 s on 4 vCPUs (AMD EPYC)."]}